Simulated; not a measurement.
{"formula": "Mg2TaMoO6", "space_group": "R3", "property": "phonon spectrum", "method": {"name": "harmonic phonons by finite displacements in r²SCAN+U", "program": "Our DFT code for the forces and phonopy 4.13 for the interpolation, with our own scripts for the force constants and sums", "known_error": "In our tests of r²SCAN on magnetic insulators, mostly with a U, the highest optical frequency at Γ, without any longitudinal shift, was typically 1% from the measured one and at worst 35% (17 crystals), and the entropy, which lacks the spins' part, up to 22% too low (4)."}, "notes": ["The force constants are from frozen waves at 8 distinct wavevectors, on a superlattice that is at least 15 Å across.", "The LO–TO splitting is from Born charges and ε∞ found by perturbation theory in our DFT code with PBEsol+U, on the crystal as relaxed in PBEsol+U, with a U of 4.38 eV on Mo, so the longitudinal modes and the highest frequency are less sure than the rest.", "The optical frequencies at Γ are without the shift of the longitudinal modes.", "The sums over the modes are given whether or not the crystal survives to each temperature, and leave out anharmonicity, thermal expansion and the spins' part.", "An instability between the calculated wavevectors could be missed, as could a weak one to a uniform strain.", "The Debye temperature is that of a Debye spectrum with the same mean frequency, and can lie far from the usual one, which rests on the sound waves.", "The dispersion's lines are in the reciprocal axes of the conventional cell, and run from Γ up to the wave that doubles the primitive cell. A point with * is interpolated, which is least sure for the lowest branches, and can make a real mode imaginary. At ζ = 0 the longitudinal modes have their shift for that direction.", "Wavevectors q are in the reciprocal axes of the conventional cell.", "The values leave out spin–orbit coupling.", "The remaining notes are on the crystal's structure and ground state.", "In r²SCAN+U, our DFT code puts Mo₂O₃, of which our lists have no measured sample, 0.2 eV per Mo below a mixture of Mo and MoO₂, with the metal at its fitted energy. VASP, whose U acts on other orbitals, puts it 0.1 eV above. So the energy of a reaction in which trivalent Mo changes its valence is unsure by a few tenths of an eV per Mo, which can bear on the energy above the hull.", "The gap in r²SCAN+U may be too narrow, but a U on Mo or W can also open a gap in a crystal that is really a metal.", "r²SCAN+U can choose the wrong magnetic order, or give one to a crystal that really has none."], "structure": {"cell": {"a": 5.223, "c": 14.1}, "sites": [["Mg", "3a", 0, 0, 0], ["Mg", "3a", 0, 0, 0.4965], ["Ta", "3a", 0, 0, 0.2049], ["Mo", "3a", 0, 0, 0.7043], ["O", "9b", 0.0284, 0.3404, 0.2725], ["O", "9b", 0.0405, 0.6694, 0.7772]], "relaxed_in": "r²SCAN+U (U = 2.7 eV on Mo)", "starting_structure": "a calculated one from the Alexandria database"}, "values": {"has_imaginary_modes": false, "highest_frequency_cm-1": 793, "optical_frequencies_at_gamma_cm-1": [173, 206, 206, 245, 245, 266, 277, 277, 289, 300, 300, 337, 368, 368, 403, 426, 426, 428, 477, 477, 496, 556, 571, 571, 622, 622, 783], "highest_longitudinal_frequency_at_gamma_cm-1": 788, "frequencies_at_zone_boundary_cm-1": {"q = (0, 1/2, 1)": [102, 113, 137, 156, 175, 201, 233, 242, 251, 276, 287, 298, 306, 327, 341, 355, 389, 402, 411, 428, 467, 479, 503, 518, 552, 561, 574, 631, 730, 787], "q = (1/2, 0, 1/2)": [111, 113, 137, 150, 160, 193, 235, 250, 266, 277, 293, 308, 310, 327, 335, 357, 379, 388, 403, 422, 465, 487, 512, 539, 576, 582, 588, 622, 733, 789], "q = (0, 0, 3/2)": [114, 114, 147, 154, 154, 189, 248, 248, 251, 295, 295, 298, 339, 339, 352, 352, 355, 396, 428, 428, 454, 483, 483, 545, 579, 579, 607, 607, 740, 793]}, "dispersion_cm-1": {"(ζ, 0, 0)": {"ζ = 0": [0, 0, 0, 173, 206, 214, 245, 262, 266, 277, 279, 289, 300, 301, 337, 368, 380, 403, 426, 428, 455, 477, 496, 538, 556, 571, 615, 622, 744, 783], "ζ = 3/4": [96, 99, 136, 166, 174, 191, 240, 248, 261, 278, 287, 305, 317, 334, 344, 358, 370, 398, 421, 427, 459, 482, 496, 533, 561, 583, 600, 614, 737, 789], "ζ = 3/2": [102, 113, 137, 156, 175, 201, 233, 242, 251, 276, 287, 298, 306, 327, 341, 355, 389, 402, 411, 428, 467, 479, 503, 518, 552, 561, 574, 631, 730, 787]}, "(ζ, ζ, 0)": {"ζ = 0": [0, 0, 0, 173, 206, 214, 245, 262, 266, 277, 279, 289, 300, 301, 337, 368, 380, 403, 426, 428, 455, 477, 496, 538, 556, 571, 615, 622, 744, 783], "ζ = 1/3*": [102, 121, 136, 152, 172, 182, 230, 248, 265, 275, 285, 300, 317, 335, 347, 355, 380, 396, 400, 427, 467, 483, 511, 523, 557, 565, 594, 626, 730, 789], "ζ = 1/2": [102, 113, 137, 156, 175, 201, 233, 242, 251, 276, 287, 298, 306, 327, 341, 355, 389, 402, 411, 428, 467, 479, 503, 518, 552, 561, 574, 631, 730, 787]}, "(0, 0, ζ)": {"ζ = 0": [0, 0, 0, 178, 206, 206, 245, 245, 270, 277, 277, 300, 300, 337, 366, 368, 368, 407, 426, 426, 430, 477, 477, 536, 571, 571, 622, 622, 735, 788], "ζ = 3/4*": [70, 71, 111, 176, 178, 193, 246, 255, 258, 284, 291, 308, 316, 320, 358, 362, 367, 404, 426, 429, 444, 479, 481, 541, 568, 580, 610, 622, 735, 791], "ζ = 3/2": [114, 114, 147, 154, 154, 189, 248, 248, 251, 295, 295, 298, 339, 339, 352, 352, 355, 396, 428, 428, 454, 483, 483, 545, 579, 579, 607, 607, 740, 793]}}, "density_of_states": {"bin_width_cm-1": 40, "percent_of_modes": [0, 1, 6, 5, 8, 3, 10, 11, 9, 8, 7, 4, 6, 5, 8, 4, 0, 0, 3, 3]}, "mean_frequency_cm-1": 376, "mean_frequency_by_element_cm-1": {"Mg": 318, "Ta": 178, "Mo": 232, "O": 452}, "debye_temperature_of_the_mean_frequency_K": 721, "widest_gap_cm-1": 98, "branch_groups": [{"branches": 6, "range_cm-1": [0, 214], "kinetic_energy_percent": {"Ta": 39, "Mo": 30, "O": 17, "Mg": 14}}, {"branches": 18, "range_cm-1": [228, 545], "kinetic_energy_percent": {"O": 63, "Mg": 28}}, {"branches": 4, "range_cm-1": [552, 631], "kinetic_energy_percent": {"O": 96}}, {"branches": 1, "range_cm-1": [729, 744], "kinetic_energy_percent": {"O": 92}}, {"branches": 1, "range_cm-1": [783, 793], "kinetic_energy_percent": {"O": 97}}], "zero_point_energy_meV_per_atom": 69.9, "vibrational_free_energy_meV_per_atom": {"50 K": 70, "100 K": 69, "200 K": 62, "298 K": 48, "600 K": -31, "1000 K": -190}, "vibrational_entropy_J_per_K_mol_atoms": {"50 K": 0.7, "100 K": 3.3, "200 K": 10.4, "298 K": 17.0, "600 K": 31.9, "1000 K": 44.0}, "isochoric_heat_capacity_J_per_K_mol_atoms": {"50 K": 1.8, "100 K": 6.4, "200 K": 14.4, "298 K": 18.7, "600 K": 23.0, "1000 K": 24.2}, "isochoric_specific_heat_at_298_K_J_per_g_K": 0.445, "mean_on_site_force_constant_N_per_m": {"Mg": 161, "Ta": 500, "Mo": 369, "O": 219}, "rms_displacement_along_one_axis_at_298_K_Å": {"Mg": 0.074, "Ta": 0.054, "Mo": 0.054, "O": 0.073}, "rms_displacement_along_one_axis_at_0_K_Å": {"Mg": 0.05, "Ta": 0.027, "Mo": 0.031, "O": 0.053}, "rms_displacement_by_axis_at_298_K_Å": {"Mg": {"c": 0.078, "perpendicular to c": 0.072}, "Ta": {"c": 0.054, "perpendicular to c": 0.054}, "Mo": {"c": 0.054, "perpendicular to c": 0.053}, "O": {"c": 0.076, "perpendicular to c": 0.071}}}, "ground_state": {"method": "r²SCAN+U", "program": "our DFT code", "energy_above_hull_meV_per_atom": 25, "magnetic_order": "antiferromagnetic"}, "notes_on_the_results": {"notes": ["The zone's boundary is listed only where a wave doubles the cell. The softest mode there has 69% of its kinetic energy on Ta, 11% on O and 10% on Mo. Ta moves furthest.", "The forces are those of its calculated antiferromagnetic order at 0 K."]}, "run_times": {"this_property": ["Our DFT code, r²SCAN+U single point, 213 runs (spin-polarised): from 15 s (20 atoms, 128 k-points) to 3.7 min (80 atoms, 32 k-points) on 16 vCPUs, summing to 5.3 h.", "Our DFT code, PBEsol+U single point (20 atoms, 49 k-points, spin-polarised): 11 s on 4 vCPUs (AMD EPYC).", "Our DFT code, PBEsol+U single point (20 atoms, 196 k-points, spin-polarised): 11 s on 16 vCPUs (AMD EPYC).", "Our DFT code, PBEsol+U relaxation (20 atoms, 49 k-points, spin-polarised, 5 steps): 13 s on 16 vCPUs (AMD EPYC).", "Our DFT code, PBEsol+U single point with band energies, 3 runs (20 atoms, 196 k-points, spin-polarised): from 11 s (bands at 15 k-points) to 20 s (bands at 52 k-points) on 16 vCPUs (AMD EPYC), summing to 51 s.", "Our DFT code, PBEsol+U DFPT permittivity and Born charges with their ground state (20 atoms, 49 k-points, further k-points of its own for the field's response, spin-polarised): 19 s on 16 vCPUs (AMD EPYC).", "phonopy, phonon spectrum and thermal properties from given force constants (10 atoms): 7 s on 4 vCPUs (AMD EPYC).", "phonopy, phonon density of states from given force constants (10 atoms): 4 s on 4 vCPUs (AMD EPYC).", "phonopy, phonon dispersion from given force constants (10 atoms): 2 s on 4 vCPUs (AMD EPYC).", "Together these used 86 vCPU-hours."]}}